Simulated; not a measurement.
{"formula": "ScCoRh2B", "space_group": "P4/mmm", "property": "relaxed structure and formation energy", "method": {"name": "r²SCAN", "program": "dft", "known_error": "On magnetic metals in our tests, it missed measured formation enthalpies by 0.08 eV per atom and volumes by 2% on average. Its competing phases and elements may have used any of our builds. Put on one zero, their energies agreed within 0.13 meV per atom in nine of ten, but about one magnetic run in fifty ended in another state."}, "notes": ["A learned potential took the relaxation's first steps, and DFT finished it. No distortion of lower symmetry was looked for, except any that an order of spins or orbitals brings, so the crystal may be unstable against one.", "The hull is built from a list of measured and predicted phases of these elements, in the same method. Most of those were relaxed by a learned potential and then loosely by DFT, which in a few left the potential's cell as it was.", "In our tests the cohesive energies of 22 transition metals missed by 0.4 eV per atom on average, and a compound carries its elements' errors in proportion.", "The states at the Fermi level are averaged over about 0.1 eV.", "Our list of phases has no other structure of this formula, so none was compared.", "r²SCAN puts the magnetic metals Cr, Fe and Co too low in energy beside many of their compounds, so one that has been made can seem unstable, most of all where that element is among its competing phases. In our tests, the formation energies of CoSb, Co₂P, Zr₂Co, HfCo₂, FeGe, FeSi and Cr₃Si lay about 0.1 to 0.2 eV per atom above measured ones, but those of Pt's alloys with Cr or Fe (CrPt₃, FePt, FePt₃ and Fe₃Pt) lay about as far below.", "r²SCAN can give a metal moments that are too large, or that the real one lacks, and can choose the wrong order."], "structure": {"cell": {"a": 4.09, "c": 3.891}, "sites": [["Sc", "1a", 0, 0, 0], ["Co", "1c", 0.5, 0.5, 0], ["Rh", "2e", 0, 0.5, 0.5], ["B", "1d", 0.5, 0.5, 0.5]], "relaxed_in": "r²SCAN", "before_relaxation": {"source": "a calculated one from the Alexandria database", "space_group": "P4/mmm", "cell": {"a": 4.115, "c": 3.917}, "sites": [["Sc", "1a", 0, 0, 0], ["Co", "1c", 0.5, 0.5, 0], ["Rh", "2e", 0, 0.5, 0.5], ["B", "1d", 0.5, 0.5, 0.5]]}}, "values": {"formation_energy_eV_per_atom": -0.65, "energy_above_hull_meV_per_atom": 51, "cohesive_energy_eV_per_atom": 5.81, "band_gap_eV": 0.0, "states_at_fermi_level_per_eV_per_atom": 0.28, "unenhanced_sommerfeld_coefficient_mJ_per_K2_per_mol_of_atoms": 0.66, "density_g_per_cm3": 8.18, "volume_Å3_per_atom": 13.02, "magnetic_order": "ferromagnetic", "kind_of_order_is_decided_in_this_method": true, "net_moment_μB_per_formula_unit": 1.01, "dimensions_of_bonding": 3, "is_polar": false, "nearest_neighbours_Å": {"Co–B": 1.95, "Rh–B": 2.05, "Sc–Rh": 2.82}, "neighbours": {"Sc": "8 Rh at 2.82 Å and 4 Co at 2.89 Å [cuboctahedron]", "Co": "2 B at 1.95 Å (180° apart), 8 Rh at 2.82 Å and 4 Sc at 2.89 Å", "Rh": "2 B at 2.05 Å (180° apart), 4 Sc at 2.82 Å, 4 Co at 2.82 Å and 4 Rh at 2.89 Å", "B": "2 Co at 1.95 Å and 4 Rh at 2.05 Å [BCo₂Rh₄ octahedron]"}, "shortest_distances_of_other_pairs_Å": {"Sc–Sc": 3.89, "Co–Co": 3.89}, "lowest_mixture_of_other_formulas": [{"formula": "Sc3Rh5B2", "space_group": "P4/mbm", "share_of_atoms": 0.5, "formation_energy_eV_per_atom": -0.943, "structure_is_from": "the Materials Project"}, {"formula": "ScRh3B", "space_group": "Pm-3m", "share_of_atoms": 0.25, "formation_energy_eV_per_atom": -0.801, "structure_is_from": "the Materials Project"}, {"formula": "Co", "share_of_atoms": 0.15}, {"formula": "CoB", "space_group": "Pnma", "share_of_atoms": 0.1, "formation_energy_eV_per_atom": -0.287, "structure_is_from": "the Materials Project"}], "energy_above_that_mixture_meV_per_atom": 51}, "notes_on_the_results": {"notes": ["The formation energy is relative to hcp Sc (ferromagnetic in r²SCAN, unlike the real metal; the moments lower that metal by about 40 meV per Sc atom), ferromagnetic fcc Co (lower in r²SCAN than its usual form), fcc Rh and α-rhombohedral B.", "Its electrons could fill whole bands, but these overlap the next by at least 1.26 eV."]}, "run_times": {"relaxation_and_ground_state": ["The learned potential PET-OMat, first guess at the structure, which DFT may not use (5 atoms): 9 s on 4 vCPUs (AMD EPYC).", "r²SCAN single point, 12 runs: from 6 s (5 atoms, 640 k-points, light settings) to 28 s (10 atoms, 320 k-points, spin-polarised, light settings) on 4 vCPUs (AMD EPYC), summing to 3.0 min.", "r²SCAN single point, 3 runs (spin-polarised): from 19 s (20 atoms, 160 k-points, light settings) to 39 s (20 atoms, 448 k-points) on 16 vCPUs (AMD EPYC), summing to 82 s.", "r²SCAN relaxation (5 atoms, 588 k-points, spin-polarised, 4 steps): 18 s on 4 vCPUs (AMD EPYC).", "r²SCAN relaxation, 2 runs (spin-polarised, 5 steps): 10 s (10 atoms, 294 k-points) and 1.9 min (20 atoms, 448 k-points) on 16 vCPUs (AMD EPYC).", "r²SCAN single point with band energies (5 atoms, 1,792 k-points, bands at 307 k-points, spin-polarised): 11 s on 16 vCPUs (AMD EPYC).", "Together these used 71 vCPU-minutes."]}}